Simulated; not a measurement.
{"formula": "Sr3Ga3Ge2NbO14", "space_group": "P321", "property": "orbital make-up of the electronic states", "method": {"name": "r²SCAN, with Löwdin's projections of the states", "program": "our DFT code", "known_error": "In our tests on 61 crystals, our DFT code and VASP agreed within 0.05 eV on a centre and 1 point on a share nine times in ten, but another choice of orbitals often changes a share by 10 to 60% of itself, and typically moves a centre by 0.1 eV, or by 0.3 for an early metal's d and 0.7 for a metal's p."}, "notes": ["Our DFT code projects the states on free atoms' orbitals, made orthogonal by Löwdin's method, and our own script averages over energy, so counts and shares are approximate.", "A shell's centre is the mean energy of the middle 80% of its filled states, over all its element's atoms, and its marks are the means around their 10% and 90% points. Its count includes its share of the bonds, so a formally empty shell has one too.", "What a shell has below the lowest energy that is counted, as in the 2s bands of N, O and F, is left out, so its count can be short.", "Energies are from the valence-band top, and states are counted down to −12 eV, or −17 for Ga 4s and Ge 4s. A shell may have gaps between its marks, so its centre is a mean and needn't be a level. Weight in a distant band can pull a mark far out, and the centre too.", "The shares of the highest filled and the lowest empty state are means over any states that are degenerate with them. Those within 0.3 eV can differ, since a flatter band nearby can outweigh that state.", "The rest of the states lies in shells that aren't named, such as most elements' outer s, or in no orbital, as between the atoms. Most metals' empty p shells aren't projected on, so their neighbours' counts and shares take in part of that weight.", "The empty d shell of Sr is projected on for the shares, and not for the counts.", "The d shell of Sr is wide enough to take in part of the neighbours' states, so its weight in the filled states can be too high.", "The remaining notes are on the crystal's structure and ground state.", "In a wide-gap oxide of Ti, V, Nb, Ta, Mo or W, the gap in r²SCAN is typically 0 to 15% below the measured edge of absorption, by our tests."], "values": {"filled_shells": {"Ga 4s": {"electrons_per_atom": 0.5, "centre_eV": -5.32, "lower_mark_eV": -7.0, "upper_mark_eV": -3.5}, "Ga 4p": {"electrons_per_atom": 0.7, "centre_eV": -3.13, "lower_mark_eV": -4.5, "upper_mark_eV": -1.5}, "Ge 4s": {"electrons_per_atom": 0.6, "centre_eV": -6.54, "lower_mark_eV": -11.2, "upper_mark_eV": -4.5}, "Ge 4p": {"electrons_per_atom": 1.0, "centre_eV": -3.42, "lower_mark_eV": -4.6, "upper_mark_eV": -1.9}, "Nb 4d": {"electrons_per_atom": 2.4, "centre_eV": -3.16, "lower_mark_eV": -4.7, "upper_mark_eV": -1.4}, "O 2p": {"electrons_per_atom": 5.0, "centre_eV": -1.77, "lower_mark_eV": -4.5, "upper_mark_eV": -0.3}}, "shares_within_0.3_eV_of_the_valence_band_top_percent": {"O 2p": 96, "Sr 4d": 1, "the rest": 2}, "shares_within_0.3_eV_of_the_conduction_band_bottom_percent": {"Nb 4d": 59, "O 2p": 12, "Ga 4s": 10, "Ga 4p": 7, "Sr 4d": 1, "Ge 4s": 1, "the rest": 10}, "shares_of_the_highest_filled_state_percent": {"O 2p": 98, "Sr 4d": 1, "the rest": 1}, "shares_of_the_lowest_empty_state_percent": {"Nb 4d": 43, "Ga 4s": 15, "O 2p": 9, "Ga 4p": 4, "Ge 4s": 3, "Sr 4d": 1, "the rest": 25}}, "structure": {"cell": {"a": 8.39, "c": 5.12}, "sites": [["Sr", "3e", 0.4247, 0, 0], ["Ga", "3f", 0.7519, 0, 0.5], ["Ge", "2d", "1/3", "2/3", 0.4686], ["Nb", "1a", 0, 0, 0], ["O", "2d", "1/3", "2/3", 0.8034], ["O", "6g", 0.0897, 0.2183, 0.7666], ["O", "6g", 0.1587, 0.6951, 0.3201]], "relaxed_in": "r²SCAN", "starting_structure": "a calculated one from the Materials Cloud three-dimensional crystals database, as copied in the data set Massive Atomic Diversity"}, "ground_state": {"method": "r²SCAN", "program": "our DFT code", "energy_above_hull_meV_per_atom": 0, "magnetic_order": "none"}, "run_times": {"this_property": ["Our DFT code, r²SCAN single point with density of states, 2 runs (23 atoms, 80 k-points, 704-point k-mesh for the density of states): 33 to 41 s each on 16 vCPUs (AMD EPYC).", "Of these, the runs added for the analysis of the shells (methods run: r²SCAN) used 11 vCPU-minutes.", "Of these, the runs added for the analysis of the band edges (methods run: r²SCAN) used 8.8 vCPU-minutes.", "A calculation may also rest on runs that weren't added for it."]}}